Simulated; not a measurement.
{"material": "amorphous Al₅₂Mg₂₄Zr₂₄ oxide", "family": "silicate glasses and oxynitrides", "design": {"base": "Al", "second": "Mg", "second_percent": 24, "third": "Zr", "third_percent": 24, "fourth": null, "fourth_percent": 0, "nitrogen": 0}, "nominal_atomic_percent": {"Al": 20.8, "Mg": 9.6, "O": 60.0, "Zr": 9.6}, "method": "One cell of this glass, which learned potentials quenched from the melt and DFT then relaxed. One cell's values scatter about the glass's. Springs kept the hot anions from pairing. So fast a quench leaves more disorder than a real glass has, and the composition may really crystallise or unmix. VASP then calculated the cells in r²SCAN+rVV10 at one k-point, without spin. A cell counts as relaxed if no force is over 0.15 eV/Å. A learned potential proposes how the ions follow a strain or a field, and directions in which it slides are pinned. That can leave one cell's modulus a fifth too high. The moduli are Voigt's averages, an upper bound. Neighbours are counted within 1.32 times the cation's usual distance to its three nearest anions, and their means are over the cations. The mean bond length averages each kind of bond's median. The formation energy is from the elements' crystals and molecules, whose runs had their own cutoff and k-meshes, with no correction. The electrons' responses are plain r²SCAN's. The spectrum is of independent electrons on a finer mesh, with the empty bands raised by HSE06's shift. Tauc's line is fitted where α is 30,000 to 200,000 per cm, and no gap is given where it ends well below the cells' lowest transitions. The index is at 633 nm, from ε∞ in a finite field, with that spectrum's dispersion.", "check_against_measurements": {"summary": "Against measurements on dense films and bulk glasses of oxides and oxynitrides, this method's mean error, and its root-mean-square error in a change, were: density 1% low and 5% (45 cases); Young's modulus 18% low and 21% (29 cases); index 1% high and 3% (34 cases); dielectric constant κ 3% low and 37% (76 cases); Tauc gap 13% low and 23% (31 cases, and 1 with no value). Over amorphous materials of all sorts, they were 1% high and 2% for 50 bond lengths, and 1% high and 13% for 53 coordination numbers. No formation energy or thermal conductivity was compared.", "properties": {"density": {"bar": "met", "least_change_taken_as_resolved": "12%"}, "Young's modulus": {"bar": "missed, with an error in a change of 21% (23% among films), against a bar of 11% and 64% for predicting no change", "least_change_taken_as_resolved": "26%"}, "refractive index": {"bar": "missed, with an error in a change of 4.1% among films, against a bar of 3.5% and 19% for predicting no change", "least_change_taken_as_resolved": "7%"}, "dielectric constant κ": {"bar": "missed, with an error in a change of 37% (45% among films), against a bar of 15% and 90% for predicting no change", "least_change_taken_as_resolved": "57%"}, "Tauc gap": {"bar": "missed, with an error in a change of 23%, against a bar of 9% and 39% for predicting no change", "least_change_taken_as_resolved": "26%"}, "mean bond length": {"bar": "missed, with an error in a change of 2.7% among films, against a bar of 2% and 22% for predicting no change", "least_change_taken_as_resolved": "4%"}, "mean coordination number": {"bar": "missed, with an error in a change of 13% (15% among films), against a bar of 10% and 69% for predicting no change", "least_change_taken_as_resolved": "17%"}}}, "atoms_in_the_cell": {"Al": 20, "Mg": 10, "O": 60, "Zr": 10}, "density_g_per_cm3": 3.914, "youngs_modulus_gpa": 156.269, "mean_coordination": 5.3, "mean_bond_length_angstrom": 1.979, "formation_energy_ev_per_atom": -3.283, "static_dielectric_constant": 13.586, "refractive_index": 1.841, "tauc_gap_ev": 5.481, "bulk_modulus_gpa": 120.87, "shear_modulus_gpa": 60.828, "electronic_dielectric_constant": 3.312, "hse06_gap_between_levels_at_gamma_ev": 4.933, "failures": [], "structure_from_the_learned_potential": {"cubic_cell_side_angstrom": 10.416, "positions_angstrom": {"Al": [[6.417, 4.384, 0.689], [3.176, 2.545, 3.448], [7.1, 7.489, 0.709], [9.15, 7.711, 3.126], [4.782, 4.697, 3.148], [1.097, 5.746, 2.518], [2.113, 3.278, 6.517], [9.054, 9.92, 7.689], [2.87, 4.494, 0.643], [0.822, 0.216, 2.963], [8.486, 0.321, 3.524], [4.168, 6.867, 1.272], [9.659, 3.335, 0.787], [1.764, 1.455, 0.571], [6.049, 7.668, 3.611], [0.91, 8.597, 8.242], [4.31, 9.364, 0.046], [6.544, 5.765, 6.235], [1.279, 5.497, 8.327], [4.361, 1.697, 10.296]], "Mg": [[9.649, 6.803, 10.394], [0.98, 0.763, 5.771], [0.001, 1.705, 8.389], [7.532, 3.371, 3.708], [5.867, 0.517, 2.4], [9.939, 5.227, 5.568], [8.406, 7.832, 5.979], [3.795, 10.157, 4.362], [8.502, 2.273, 6.151], [4.475, 4.786, 8.681]], "O": [[4.189, 1.178, 5.868], [10.11, 5.424, 9.161], [6.794, 1.545, 6.83], [6.329, 3.986, 8.146], [1.808, 1.759, 7.439], [6.595, 4.229, 5.396], [0.979, 10.302, 1.147], [8.225, 5.927, 6.886], [2.962, 2.748, 0.244], [8.815, 3.01, 7.988], [0.016, 10.065, 8.91], [0.108, 2.002, 10.376], [0.913, 4.517, 6.892], [7.174, 1.359, 4.226], [8.462, 8.386, 0.051], [1.791, 7.063, 7.6], [2.957, 0.456, 9.935], [4.709, 5.269, 0.395], [8.175, 0.518, 9.199], [5.528, 9.358, 3.773], [0.843, 4.965, 4.053], [10.049, 1.048, 3.971], [1.959, 9.483, 6.932], [7.516, 9.256, 7.098], [7.431, 5.891, 10.395], [7.461, 7.504, 2.479], [10.083, 6.72, 1.857], [6.346, 4.273, 2.444], [4.402, 3.527, 4.432], [9.732, 7.08, 4.701], [3.276, 4.075, 2.406], [1.622, 1.81, 2.451], [7.952, 0.323, 1.82], [6.6, 7.132, 5.162], [9.185, 3.555, 4.908], [8.978, 2.965, 2.349], [4.887, 1.586, 8.525], [2.419, 6.196, 1.296], [5.22, 6.21, 7.381], [4.84, 6.507, 2.925], [8.076, 3.525, 10.359], [5.725, 2.835, 0.111], [3.147, 7.447, 5.321], [0.808, 7.887, 9.939], [8.134, 9.316, 4.511], [3.329, 8.57, 1.303], [9.666, 0.833, 6.694], [4.114, 1.149, 3.026], [0.649, 4.236, 1.498], [3.678, 3.838, 7.077], [10.002, 8.431, 7.025], [1.766, 9.907, 4.313], [5.302, 0.304, 0.523], [3.926, 8.899, 8.79], [5.454, 7.916, 0.471], [1.869, 2.531, 4.884], [4.729, 9.349, 6.437], [1.564, 7.412, 3.298], [2.581, 4.989, 9.328], [10.018, 9.195, 2.611]], "Zr": [[6.923, 2.083, 8.957], [1.377, 8.234, 1.412], [5.221, 2.918, 6.222], [8.26, 4.822, 8.596], [0.22, 3.148, 3.5], [6.49, 10.166, 5.669], [3.453, 0.338, 7.708], [3.871, 7.652, 7.152], [9.251, 10.199, 0.368], [1.299, 8.011, 5.216]]}}, "structure_relaxed_by_dft": {"cubic_cell_side_angstrom": 10.405, "positions_angstrom": {"Al": [[6.41, 4.378, 0.693], [3.17, 2.547, 3.446], [7.091, 7.484, 0.692], [9.118, 7.735, 3.141], [4.771, 4.693, 3.149], [1.086, 5.754, 2.522], [2.116, 3.278, 6.511], [9.045, 9.905, 7.698], [2.845, 4.494, 0.648], [0.829, 0.219, 2.957], [8.482, 0.316, 3.507], [4.161, 6.862, 1.265], [9.639, 3.325, 0.785], [1.765, 1.46, 0.569], [6.033, 7.658, 3.604], [0.919, 8.594, 8.237], [4.3, 9.354, 0.039], [6.539, 5.751, 6.228], [1.28, 5.504, 8.316], [4.352, 1.701, 10.279]], "Mg": [[9.64, 6.785, 10.396], [0.968, 0.761, 5.761], [0.001, 1.713, 8.375], [7.523, 3.366, 3.709], [5.864, 0.518, 2.385], [9.926, 5.22, 5.567], [8.406, 7.813, 5.989], [3.788, 10.158, 4.354], [8.483, 2.272, 6.155], [4.474, 4.766, 8.687]], "O": [[4.15, 1.181, 5.86], [10.098, 5.428, 9.136], [6.782, 1.527, 6.826], [6.323, 3.975, 8.133], [1.798, 1.762, 7.43], [6.598, 4.211, 5.398], [1.005, 10.292, 1.143], [8.22, 5.915, 6.871], [2.956, 2.753, 0.243], [8.803, 2.993, 7.993], [0.039, 10.068, 8.907], [0.099, 1.99, 10.371], [0.919, 4.517, 6.885], [7.175, 1.345, 4.23], [8.459, 8.372, 0.039], [1.8, 7.066, 7.585], [2.96, 0.459, 9.926], [4.702, 5.262, 0.401], [8.167, 0.491, 9.185], [5.524, 9.35, 3.768], [0.847, 4.963, 4.054], [10.04, 1.044, 3.963], [1.944, 9.487, 6.898], [7.513, 9.238, 7.09], [7.418, 5.876, 10.383], [7.439, 7.501, 2.466], [10.056, 6.72, 1.876], [6.336, 4.267, 2.448], [4.4, 3.517, 4.43], [9.725, 7.075, 4.701], [3.262, 4.075, 2.41], [1.623, 1.814, 2.444], [7.937, 0.332, 1.806], [6.583, 7.128, 5.162], [9.181, 3.543, 4.911], [8.963, 2.96, 2.351], [4.88, 1.584, 8.51], [2.409, 6.197, 1.294], [5.234, 6.198, 7.391], [4.826, 6.502, 2.923], [8.06, 3.515, 10.353], [5.713, 2.837, 0.106], [3.164, 7.431, 5.313], [0.804, 7.882, 9.927], [8.144, 9.277, 4.477], [3.334, 8.567, 1.31], [9.646, 0.825, 6.685], [4.116, 1.152, 3.016], [0.642, 4.242, 1.482], [3.681, 3.832, 7.074], [9.988, 8.414, 7.04], [1.768, 9.898, 4.299], [5.305, 0.303, 0.508], [3.881, 8.881, 8.78], [5.443, 7.906, 0.447], [1.868, 2.533, 4.877], [4.735, 9.346, 6.436], [1.557, 7.417, 3.297], [2.576, 4.988, 9.321], [9.992, 9.205, 2.574]], "Zr": [[6.92, 2.066, 8.954], [1.38, 8.227, 1.412], [5.219, 2.904, 6.223], [8.245, 4.814, 8.589], [0.22, 3.15, 3.495], [6.494, 10.138, 5.659], [3.439, 0.341, 7.698], [3.894, 7.636, 7.142], [9.267, 10.18, 0.375], [1.313, 7.997, 5.218]]}}, "run_times": ["melt and quench on the learned potential PET-MAD-S 1.6 (with VASP's single points, to correct its pressure), 6 runs (98 to 105 atoms): 5,794 to 7,471 s each on 4 vCPUs (AMD EPYC).", "r²SCAN+rVV10 relaxation in VASP, 6 runs (98 to 105 atoms): 188 to 360 s each on 16 vCPUs (AMD EPYC, Intel Xeon).", "r²SCAN response to a field in VASP, 4 runs (98 to 105 atoms): 567 to 1,304 s each on 16 vCPUs (AMD EPYC, Intel Xeon).", "r²SCAN+rVV10 force constants in VASP, 4 runs (98 to 105 atoms): 478 to 838 s each on 16 vCPUs (AMD EPYC, Intel Xeon).", "r²SCAN+rVV10 elastic constants in VASP, 6 runs (98 to 105 atoms): 582 to 1,129 s each on 16 vCPUs (AMD EPYC, Intel Xeon).", "HSE06 levels in VASP, 4 runs (98 to 105 atoms): 107 to 226 s each on 16 vCPUs (AMD EPYC, Intel Xeon).", "r²SCAN optical spectrum in VASP, 4 runs (98 to 105 atoms): 330 to 720 s each on 16 vCPUs (AMD EPYC, Intel Xeon)."]}